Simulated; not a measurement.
{"formula": "Ca2MnAlO5", "space_group": "Ima2", "property": "surface energy and work function", "of": {"face": "(1 1 0)", "terminations": ["Mn, with CaO at 0.41 Å beneath it as cut", "CaO, with 2 O at 0.95 Å beneath it as cut"]}, "method": {"name": "r²SCAN on a slab", "program": "dft", "known_error": "In our r²SCAN tests on four faces of Fe and Ni, work functions were 0.25 to 1.0 eV too low, and Fe's mean surface energy matched measurement; other magnets' are untested."}, "notes": ["The slab was started in the crystal's magnetic order, and no other was tried at the face.", "The surface stress is rough: in our test on one face of a metal, it went from 0.8 to 1.9 N/m with the mesh and the thickness.", "The moments are sizes, for each element's outermost atoms, however deep those lie. Each is within a sphere whose radius is about 0.4 of its atom's shortest bond, so a change in that bond at the face changes the value by that alone.", "The cut breaks 19.3 Ca–O (2.30 to 2.57 Å) and 7.3 Mn–O (1.91 to 2.20 Å) bonds per nm², for the two new faces together.", "The slab's two sides differ, so its energy and stress are their means, and any pair of numbers is in the order of the terminations.", "The slab's atoms weren't shaken in DFT, so any distortion that orders the orbitals at the face may have been missed. In our tests with a U on six faces whose ions have a choice of orbitals, shaking lowered two surface energies, by 12 and 23%.", "The slab is bare and stoichiometric. A learned potential (PET-OMat) chose its cut and starting positions, from which r²SCAN relaxed it, with its middle held. A reconstruction may have been missed, and no other thickness was tried.", "The remaining notes are on the crystal's structure and ground state.", "Without a U, r²SCAN can turn an insulating oxide or halide with moments into a metal.", "r²SCAN can give a metal moments that are too large, or that the real one lacks, and can choose the wrong order."], "caution": "Some of these results are doubtful; see the notes after them.", "values": {"mean_surface_energy_J_per_m2": 1.54, "work_function_eV": [3.03, 4.61], "mean_tensile_surface_stress_averaged_over_directions_N_per_m": 0.7, "outer_atoms_move_out_from_slab_middle_A": [{"Mn": -0.11}, {"Ca": -0.18, "O": -0.03}], "moment_within_spheres_of_topmost_atoms_μB": [{"Mn": 3.61}, {"Mn": 2.33}], "their_moment_within_spheres_in_the_crystal_μB": [{"Mn": 3.28}, {"Mn": 3.28}]}, "structure": {"cell": {"a": 14.661, "b": 5.543, "c": 5.276}, "sites": [["Ca", "8c", 0.1104, 0.0294, 0], ["Mn", "4a", 0, 0, 0.4904], ["Al", "4b", 0.25, 0.5738, 0.0318], ["O", "4b", 0.25, 0.6437, 0.3655], ["O", "8c", 0.0131, 0.7465, 0.2419], ["O", "8c", 0.1474, 0.0698, 0.4619]], "relaxed_in": "r²SCAN", "starting_structure": "a measured one from the Crystallography Open Database", "slab": {"atoms": 36, "thickness_A": 10.4, "surface_cell": {"a": 5.28, "b": 8.27, "gamma": 71.4}}}, "ground_state": {"method": "r²SCAN", "program": "dft", "energy_above_hull_meV_per_atom": 0, "magnetic_order": "ferromagnetic", "kind_of_order_is_decided_in_this_method": false}, "notes_on_the_results": {"notes": ["In r²SCAN+U (U = 1.7 eV on Mn) the crystal is a metal. Here it's relaxed and cut without the U, which our slabs keep only for closed shells, or for magnets with a clear gap. The slab's d or f electrons may still have settled in other orbitals than the crystal's, which isn't checked directly.", "Another cut of this face gives 1.31 J/m², as the mean of its two sides.", "Another cut of this face gives 1.45 J/m².", "The remaining notes are on the crystal's structure and ground state.", "The magnetic order is undecided, since the lowest states are too close to rank with confidence.", "The gap depends on the order: in r²SCAN and on the same k-points, another state, with opposed spins and no net moment, has a gap of 0.89 eV."]}, "run_times": {"this_property": ["The learned potential PET-OMat, first guess at the structure, which DFT may not use (18 atoms): 13 s on 4 vCPUs (AMD EPYC).", "The learned potential PET-OMat, screening and relaxations of candidate slabs, 4 runs (at most 96 atoms): from 98 s (1 face) to 6.1 min (12 faces) on 16 vCPUs (AMD EPYC), summing to 13 min.", "r²SCAN relaxation in a fixed cell, 6 runs (spin-polarised, cell with vacuum): from 3.0 min (36 atoms, 49 k-points, 7 steps) to 8.4 min (72 atoms, 28 k-points, 8 steps) on 16 vCPUs (AMD EPYC), summing to 30 min.", "r²SCAN single point, 12 runs (spin-polarised): from 2.6 min (18 atoms, 980 k-points) to 6.9 min (72 atoms, 55 k-points, cell with vacuum) on 16 vCPUs (AMD EPYC), summing to 57 min.", "r²SCAN single point with band energies (72 atoms, 44 k-points, bands at 18 k-points, spin-polarised, cell with vacuum): 9.1 min on 16 vCPUs (AMD EPYC).", "Together these used 29 vCPU-hours.", "These runs were for 6 cuts of its faces together."]}}